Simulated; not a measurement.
{"formula": "Si2ON2", "space_group": "Cmc2_1", "property": "a dopant's or impurity's charge states, levels and formation energy", "of": {"defect": "interstitial Ta"}, "series": ["Guests between the atoms in Si2ON2 (Cmc2_1)", "Ta between the atoms in different crystals"], "results": {"r²SCAN": {"method": {"name": "r²SCAN supercell at one k-point, searched from several starting structures in PBEsol, corrected for its size, and set against HSE06's band edges, with the energies of the states that are stable or nearly so from a larger supercell of 160 atoms", "program": "VASP 6.6.1 for the supercells and the alignment of the band edges, and our DFT code for the host's permittivities, gap in HSE06 and competing phases, with our own scripts for the search, the relaxations and the size correction", "known_error": "As it's run here, against 10 measured levels of interstitials (all in Si or Ge), this method was 0.08 eV off on average, or 7% of the gap (18% at worst), where guessing mid-gap is 27% off. Any that it didn't find in the gap (2) count as at its edge. That passed our mark. As it's run here, against 33 measured levels of 4d and 5d metals on a site (21 in Si or Ge), this method was 0.18 eV off on average, or 14% of the gap (35% at worst), and mostly too high, where guessing mid-gap is 26% off. Any that it didn't find in the gap (5) count as at its edge. That passed our mark. The tests of the method as it's run here weren't blind: the calculation, and our rules for which values count, were refined after results on those cases had been seen, though nothing was fitted to them. Formation energies were checked only for 8 interstitial 3d metals in Si, and were 0.43 eV (16%) from measured ones on average, and mostly too low.", "formation_energies": "They are VASP's, all lowered by 0.09 eV, which is our DFT code's difference from it on single points at a charge of +2, each with its own elements. That is because VASP's PAW files here are lighter. At a charge of +4 the shifted energy still lies about 0.10 eV above our DFT code's."}, "values": {"host_band_gap_in_HSE06_eV": 6.62, "stable_charges": [4, 3, 2, 0, -1, -2, -3], "further_charges_may_be_stable": true, "transition_levels": [{"charges": "+4/+3", "above_valence_band_eV": 0.27, "below_conduction_band_eV": 6.35}, {"charges": "+3/+2", "above_valence_band_eV": 2.06, "below_conduction_band_eV": 4.56}, {"charges": "+2/0", "above_valence_band_eV": 3.51, "below_conduction_band_eV": 3.11}, {"charges": "0/-1", "above_valence_band_eV": 4.5, "below_conduction_band_eV": 2.11}, {"charges": "-1/-2", "above_valence_band_eV": 5.57, "below_conduction_band_eV": 1.04}, {"charges": "-2/-3", "above_valence_band_eV": 5.89, "below_conduction_band_eV": 0.72}], "formation_energy_with_fermi_level_at_valence_band_top_eV": {"+4": -1.85, "+3": -1.58, "+2": 0.47, "+1": 4.01, "0": 7.49, "-1": 11.99, "-2": 17.57, "-3": 23.46, "-4": 30.67}, "formation_energy_with_fermi_level_in_mid_gap_eV": 7.09, "growth_for_these_energies": {"favours_the_defect": "most", "chemical_potentials_from_elements_at_0_K_eV": {"Ta": -0.77}, "in_equilibrium_with": ["solid Ta₅Si₃ from the Materials Project", "solid TaN from the Materials Project", "solid SiO₂ from the Materials Project"]}, "unpaired_electrons": {"+4": 1, "+3": 2, "+2": null, "0": 1, "-1": 0, "-2": 1, "-3": 0}, "capture_of_a_carrier": {"charge_before": 0, "captures": "hole", "zero_phonon_line_eV": 3.48, "relaxation_energy_eV": 1.3, "mean_phonon_energy_meV": null, "huang_rhys_factor": null, "classical_barrier_to_nonradiative_capture_eV": null, "emission_peak_if_radiative_eV": 2.19, "emission_width_at_300_K_eV": null}}, "bader_charges": {"method": "Bader's partition of r²SCAN's density in our DFT code, on VASP's structures and spins, in units of e. They are usually much smaller than formal charges.", "by_the_cell's_charge": {"+4": {"guest": 2.46, "nearest_neighbours": [{"element": "O", "count": 3, "mean_charge": -1.58, "in_the_perfect_crystal": -1.7}, {"element": "N", "count": 2, "mean_charge": -2.28, "in_the_perfect_crystal": -2.41}]}, "+3": {"guest": 1.98, "nearest_neighbours": [{"element": "O", "count": 2, "mean_charge": -1.62, "in_the_perfect_crystal": -1.7}, {"element": "N", "count": 4, "mean_charge": -2.34, "in_the_perfect_crystal": -2.41}]}, "+2": {"guest": 1.48, "nearest_neighbours": [{"element": "O", "count": 2, "mean_charge": -1.67, "in_the_perfect_crystal": -1.7}, {"element": "N", "count": 4, "mean_charge": -2.38, "in_the_perfect_crystal": -2.41}]}, "0": {"guest": 1.2, "nearest_neighbours": [{"element": "Si", "count": 2, "mean_charge": 2.49, "in_the_perfect_crystal": 3.26}, {"element": "O", "count": 1, "mean_charge": -1.67, "in_the_perfect_crystal": -1.7}, {"element": "N", "count": 4, "mean_charge": -2.33, "in_the_perfect_crystal": -2.41}]}, "−1": {"guest": 1.03, "nearest_neighbours": [{"element": "Si", "count": 2, "mean_charge": 2.22, "in_the_perfect_crystal": 3.26}, {"element": "O", "count": 2, "mean_charge": -1.69, "in_the_perfect_crystal": -1.7}, {"element": "N", "count": 2, "mean_charge": -2.27, "in_the_perfect_crystal": -2.41}]}, "−2": {"guest": 2.05, "nearest_neighbours": [{"element": "O", "count": 1, "mean_charge": -1.44, "in_the_perfect_crystal": -1.7}, {"element": "N", "count": 3, "mean_charge": -2.25, "in_the_perfect_crystal": -2.41}]}, "−3": {"guest": 0.64, "nearest_neighbours": [{"element": "Si", "count": 4, "mean_charge": 2.45, "in_the_perfect_crystal": 3.26}, {"element": "N", "count": 2, "mean_charge": -2.26, "in_the_perfect_crystal": -2.41}]}}}, "second_code": {"method": "Our DFT code repeated the stable states in r²SCAN as single points on VASP's structures and spins, with its own PAW files and its own energies of the elements. It then searched each for a lower electronic state, with the spin free and the atoms held. The structures, the band edges, any change in a larger supercell and any hydrogen-like estimate are taken from the first calculation, so those aren't checked.", "levels_above_valence_band": {"(+4/+3)": {"VASP_eV": 0.27, "dft_eV": 0.33, "difference_as_percent_of_the_gap": 0.9}, "(+3/+2)": {"VASP_eV": 2.06, "dft_eV": 2.1, "difference_as_percent_of_the_gap": 0.6}, "(+2/0)": {"VASP_eV": 3.51, "dft_eV": 3.52, "difference_as_percent_of_the_gap": 0.2}, "(0/−1)": {"VASP_eV": 4.5, "dft_eV": 4.5, "difference_as_percent_of_the_gap": 0.0}, "(−1/−2)": {"VASP_eV": 5.57, "dft_eV": 5.51, "difference_as_percent_of_the_gap": -0.8}, "(−2/−3)": {"VASP_eV": 5.89, "dft_eV": 5.93, "difference_as_percent_of_the_gap": 0.6}}, "formation_energy_from_the_elements_in_mid_gap": {"VASP_eV": 6.41, "dft_eV": 6.32, "difference_as_percent": -1.4}, "search_by_charge": {"+4": "It found no state more than 0.05 eV lower.", "+3": "It found no state more than 0.05 eV lower.", "+2": "It found no state more than 0.05 eV lower.", "0": "It found no state more than 0.05 eV lower.", "−1": "It found no state more than 0.05 eV lower.", "−2": "It found no state more than 0.05 eV lower.", "−3": "It found no state more than 0.05 eV lower."}}, "g0w0": {"method": "Our DFT code ran G₀W₀ from r²SCAN, without spin–orbit coupling, on the host's own cell, with a k-mesh of 3×3×3, and on the defect's closed shells, with the supercell's 80 sites and one k-point. A closed shell's quasiparticle gives the level with the atoms held, and our own code corrects that for the cell's size, taking its charge as a point. VASP's energy of the relaxation that follows is added where an electron leaves, and subtracted where one arrives. A level that takes several electrons at once is the mean of its steps. These levels weren't converged in the cell's size or checked against measurements, and a d or f level can depend strongly on the functional from which G₀W₀ starts.", "host's_gap_eV": 7.62, "levels": {"(0/−1)": {"r²SCAN's_level_as_percent_of_HSE06's_gap": 68, "G₀W₀'s_level_above_its_valence_band_eV": 5.07, "as_percent_of_its_gap": 66, "steps": [{"from_charge": -1, "to_charge": 0, "G₀W₀'s_level_with_the_atoms_held_eV": 4.23, "r²SCAN's_relaxation_energy_eV": 0.79, "change_in_a_larger_supercell_eV": 0.04}]}, "(−1/−2)": {"r²SCAN's_level_as_percent_of_HSE06's_gap": 84, "G₀W₀'s_level_above_its_valence_band_eV": 6.17, "as_percent_of_its_gap": 81, "steps": [{"from_charge": -1, "to_charge": -2, "G₀W₀'s_level_with_the_atoms_held_eV": 7.43, "r²SCAN's_relaxation_energy_eV": 1.21, "change_in_a_larger_supercell_eV": -0.06, "doubt": "The guest has a host atom's site at a charge of −2 but not at −1, so this relaxation energy includes that rearrangement."}]}, "(−2/−3)": {"r²SCAN's_level_as_percent_of_HSE06's_gap": 89, "G₀W₀'s_level_above_its_valence_band_eV": 6.46, "as_percent_of_its_gap": 85, "steps": [{"from_charge": -3, "to_charge": -2, "G₀W₀'s_level_with_the_atoms_held_eV": 5.32, "r²SCAN's_relaxation_energy_eV": 0.85, "change_in_a_larger_supercell_eV": 0.3, "doubt": "The guest has a host atom's site at a charge of −2 but not at −3, so this relaxation energy includes that rearrangement."}]}}}}, "HSE06": {"method": {"name": "HSE06 supercell at one k-point, with the atoms relaxed from where r²SCAN left them after a search in PBEsol, and also from where the other hybrid did, and corrected for its size, with r²SCAN's changes of energy in a larger supercell of 160 atoms", "program": "Our DFT code, after the semilocal runs in VASP 6.6.1, with our own scripts for the search, the relaxations and the size correction", "known_error": "As it's run here, against 9 measured levels of interstitials (all in Si or Ge), this method was 0.13 eV off on average, or 12% of the gap (28% at worst), where guessing mid-gap is 26% off. Any that it didn't find in the gap (2) count as at its edge. That missed our pass mark, since it lacked over a fifth of the levels. It gave no value for 1 more. As it's run here, against 33 measured levels of 4d and 5d metals on a site (21 in Si or Ge), this method was 0.12 eV off on average, or 10% of the gap (32% at worst), and mostly too high, where guessing mid-gap is 26% off. Any that it didn't find in the gap (6) count as at its edge. That passed our mark. The tests of the method as it's run here weren't blind: the calculation, and our rules for which values count, were refined after results on those cases had been seen, though nothing was fitted to them."}, "values": {"host_band_gap_eV": 6.6, "stable_charges": [4, 3, 2, 1, 0, -1, -2, -3], "transition_levels": [{"charges": "+4/+3", "above_valence_band_eV": 0.16, "below_conduction_band_eV": 6.44}, {"charges": "+3/+2", "above_valence_band_eV": 2.04, "below_conduction_band_eV": 4.55}, {"charges": "+2/+1", "above_valence_band_eV": 3.5, "below_conduction_band_eV": 3.09}, {"charges": "+1/0", "above_valence_band_eV": 3.53, "below_conduction_band_eV": 3.06}, {"charges": "0/-1", "above_valence_band_eV": 4.4, "below_conduction_band_eV": 2.19}, {"charges": "-1/-2", "above_valence_band_eV": 5.44, "below_conduction_band_eV": 1.16}, {"charges": "-2/-3", "above_valence_band_eV": 5.95, "below_conduction_band_eV": 0.64}], "capture_of_a_carrier": {"charge_before": 1, "captures": "hole", "zero_phonon_line_eV": 3.5, "relaxation_energy_eV": 0.84, "mean_phonon_energy_meV": 85, "huang_rhys_factor": 9.8, "classical_barrier_to_nonradiative_capture_eV": 2.13, "emission_peak_if_radiative_eV": 2.67, "emission_width_at_300_K_eV": 0.65}}}, "DD-RSH-CAM": {"method": {"name": "DD-RSH-CAM supercell at one k-point, with the atoms relaxed from where r²SCAN left them after a search in PBEsol, and corrected for its size, with r²SCAN's changes of energy in a larger supercell of 160 atoms", "program": "Our DFT code, after the semilocal runs in VASP 6.6.1, with our own scripts for the search, the relaxations and the size correction", "known_error": "As it's run here, against 9 measured levels of interstitials (all in Si or Ge), this method was 0.23 eV off on average, or 20% of the gap (54% at worst), and mostly too high, where guessing mid-gap is 26% off. Any that it didn't find in the gap (2) count as at its edge. That missed our pass mark, since it lacked over a fifth of the levels. It gave no value for 1 more. As it's run here, against 31 measured levels of 4d and 5d metals on a site (21 in Si or Ge), this method was 0.17 eV off on average, or 13% of the gap (32% at worst), and mostly too high, where guessing mid-gap is 25% off. Any that it didn't find in the gap (6) count as at its edge. That passed our mark. It gave no value for 2 more. The tests of the method as it's run here weren't blind: the calculation, and our rules for which values count, were refined after results on those cases had been seen, though nothing was fitted to them."}, "values": {"host_band_gap_eV": 8.13, "stable_charges": [4, 3, 2, 1, 0, -1, -2, -3, -5], "transition_levels": [{"charges": "+4/+3", "above_valence_band_eV": 0.69, "below_conduction_band_eV": 7.44}, {"charges": "+3/+2", "above_valence_band_eV": 2.84, "below_conduction_band_eV": 5.29}, {"charges": "+2/+1", "above_valence_band_eV": 4.66, "below_conduction_band_eV": 3.47}, {"charges": "+1/0", "above_valence_band_eV": 5.08, "below_conduction_band_eV": 3.05}, {"charges": "0/-1", "above_valence_band_eV": 5.36, "below_conduction_band_eV": 2.77}, {"charges": "-1/-2", "above_valence_band_eV": 6.57, "below_conduction_band_eV": 1.56}, {"charges": "-2/-3", "above_valence_band_eV": 7.38, "below_conduction_band_eV": 0.75}, {"charges": "-3/-5", "above_valence_band_eV": 8.09, "below_conduction_band_eV": 0.04}], "capture_of_a_carrier": {"charge_before": 1, "captures": "hole", "zero_phonon_line_eV": 4.66, "relaxation_energy_eV": 0.86, "mean_phonon_energy_meV": 90, "huang_rhys_factor": 9.5, "classical_barrier_to_nonradiative_capture_eV": 4.19, "emission_peak_if_radiative_eV": 3.8, "emission_width_at_300_K_eV": 0.68}}}}, "formation_energy_from_the_elements_in_mid_gap": {"about": "The guest comes from its element at 0 K, and any atom that it replaces returns to its own, so no compound limits their chemical potentials. The Fermi level is in the middle of HSE06's gap, and each method has its own lowest charge there. The elements have r²SCAN's structures and magnetic orders in each method, but for weak moments and moves worth under 0.05 eV, and any change that r²SCAN found in a larger supercell is added in each. Unless it's noted otherwise, the r²SCAN and rev-vdW-DF2 values are VASP's, shifted by our DFT code's difference from it on single points in r²SCAN. The HSE06 value comes from the same code and supercells as its levels, with no dispersion forces. The rev-vdW-DF2 value comes from single points in VASP on r²SCAN's structures and spins, at each charge within 0.5 eV of the lowest in r²SCAN. HSE06's and rev-vdW-DF2's formation energies haven't been checked against measurements. The charge in mid-gap is +2 in r²SCAN, +2 in HSE06, 0 in rev-vdW-DF2. HSE06's value rests on elemental Ta, and a hybrid is poorly suited to a metal with partly filled d bands.", "r²SCAN": {"program": "VASP, shifted towards our DFT code", "charge": 2, "energy_eV": 6.32}, "HSE06": {"program": "our DFT code", "charge": 2, "energy_eV": 6.39, "by_charge_with_fermi_level_at_valence_band_top_eV": {"+4": -2.41, "+3": -2.25, "+2": -0.2, "+1": 3.3, "0": 6.83, "−1": 11.24, "−2": 16.68, "−3": 22.63}}, "rev-vdW-DF2": {"program": "VASP, shifted towards our DFT code", "charge": 0, "energy_eV": 6.2}, "agreement": {"on_the_sign": "they agree", "spread_eV": 0.19, "spread_as_percent_of_the_mean_size": 3}}, "explaining_quantities": {"about": "These are for the first supercell, and the charges that came out stable, except those whose energy is only an estimate. Each functional relaxes from the last one's structure, and stops once it's predicted to gain under 8 meV more (16 in r²SCAN, after its first step), so distances may be a few hundredths of an Å off its own minimum, or still the last one's. One k-point can split bonds that should be equal, by as much as 6% for a soft centre in a narrow gap, and so a splitting of that size doesn't show a real distortion. A guest's move off its site may be false too. Orbitals are Kohn–Sham ones at the supercell's one k-point, which misses the band edges, and count from that functional's own valence-band top with no correction for the cell's charge, so they aren't transition levels. The nearest atoms needn't all be bonded.", "host_band_edges_on_r²SCAN's_structure_with_the_mean_potentials_aligned": {"r²SCAN": {"valence_band_top_eV": 0.0, "conduction_band_bottom_eV": 5.63}, "HSE06": {"valence_band_top_eV": -0.72, "conduction_band_bottom_eV": 5.9}}, "host_static_permittivity_in_r²SCAN_principal_values": [5.4, 6.1, 6.5], "r²SCAN": {"moments_and_shares": "within VASP's atomic spheres", "by_charge": {"+4": {"nearest_atoms_Å": {"O": [2.04, 2.1, 2.27], "N": [2.28, 2.28]}, "largest_move_of_a_host_atom_Å": 0.47, "the_cell's_moment_μB": 1, "moment_on_the_guest_μB": 0.77, "highest_filled_orbital": {"eV": 0.21, "percent_on_the_guest": 80}, "lowest_empty_orbital": {"eV": 1.89, "percent_on_the_guest": 82}}, "+3": {"nearest_atoms_Å": {"O": [2.08, 2.14], "N": [2.36, 2.36, 2.48, 2.48]}, "largest_move_of_a_host_atom_Å": 0.28, "the_cell's_moment_μB": 2, "moment_on_the_guest_μB": 1.41, "highest_filled_orbital": {"eV": 1.18, "percent_on_the_guest": 85}, "lowest_empty_orbital": {"eV": 2.82, "percent_on_the_guest": 79}}, "+2": {"is_settled": false, "nearest_atoms_Å": {"O": [2.2, 2.24], "N": [2.4, 2.4, 2.52, 2.52]}, "largest_move_of_a_host_atom_Å": 0.23, "the_cell's_moment_μB": 3, "moment_on_the_guest_μB": 1.9, "highest_filled_orbital": {"eV": 2.64, "percent_on_the_guest": 81}, "lowest_empty_orbital": {"eV": 3.92, "percent_on_the_guest": 84}}, "0": {"nearest_atoms_Å": {"O": [2.26], "N": [2.26, 2.27, 2.68, 2.7], "Si": [2.49, 2.49]}, "largest_move_of_a_host_atom_Å": 1.17, "the_cell's_moment_μB": 1, "moment_on_the_guest_μB": 0.56, "highest_filled_orbital": {"eV": 2.33, "percent_on_the_guest": 63}, "lowest_empty_orbital": {"eV": 3.57, "percent_on_the_guest": 81}}, "-1": {"nearest_atoms_Å": {"N": [2.22, 2.25], "Si": [2.37, 2.39], "O": [2.52, 2.59]}, "largest_move_of_a_host_atom_Å": 1.28, "the_cell's_moment_μB": 0, "highest_filled_orbital": {"eV": 3.21, "percent_on_the_guest": 78}, "lowest_empty_orbital": {"eV": 4.85, "percent_on_the_guest": 80}}, "-3": {"nearest_atoms_Å": {"N": [2.25, 2.26], "Si": [2.36, 2.37, 2.68, 2.68], "O": [2.81]}, "largest_move_of_a_host_atom_Å": 1.18, "the_cell's_moment_μB": 0, "highest_filled_orbital": {"eV": 3.13, "percent_on_the_guest": 56}, "lowest_empty_orbital": {"eV": 4.94, "percent_on_the_guest": 76}}}}, "HSE06": {"moments_and_shares": "Hirshfeld's and Voronoi's, in our DFT code", "by_charge": {"+4": {"nearest_atoms_Å": {"O": [2.04, 2.09, 2.27], "N": [2.27, 2.27]}, "largest_move_of_a_host_atom_Å": 0.47, "the_cell's_moment_μB": 1, "moment_on_the_guest_μB": 0.8, "highest_filled_orbital": {"eV": 0.25, "percent_on_the_guest": 62}, "lowest_empty_orbital": {"eV": 3.06, "percent_on_the_guest": 64}}, "+3": {"nearest_atoms_Å": {"O": [2.09, 2.12], "N": [2.35, 2.35, 2.47, 2.47]}, "largest_move_of_a_host_atom_Å": 0.29, "the_cell's_moment_μB": 2, "moment_on_the_guest_μB": 1.59, "highest_filled_orbital": {"eV": 1.31, "percent_on_the_guest": 72}, "lowest_empty_orbital": {"eV": 4.0, "percent_on_the_guest": 60}}, "+2": {"nearest_atoms_Å": {"O": [2.2, 2.23], "N": [2.38, 2.38, 2.51, 2.51]}, "largest_move_of_a_host_atom_Å": 0.25, "the_cell's_moment_μB": 3, "moment_on_the_guest_μB": 2.24, "highest_filled_orbital": {"eV": 2.87, "percent_on_the_guest": 65}, "lowest_empty_orbital": {"eV": 5.02, "percent_on_the_guest": 54}}, "+1": {"nearest_atoms_Å": {"O": [2.25, 2.29], "N": [2.4, 2.41, 2.58, 2.59], "Si": [2.68, 2.69]}, "largest_move_of_a_host_atom_Å": 0.26, "the_cell's_moment_μB": 2, "moment_on_the_guest_μB": 1.47, "highest_filled_orbital": {"eV": 3.66, "percent_on_the_guest": 63}, "lowest_empty_orbital": {"eV": 5.98, "percent_on_the_guest": 43}}, "0": {"nearest_atoms_Å": {"N": [2.26, 2.27, 2.68, 2.69], "O": [2.26], "Si": [2.48, 2.48]}, "largest_move_of_a_host_atom_Å": 1.17, "the_cell's_moment_μB": 1, "moment_on_the_guest_μB": 0.71, "highest_filled_orbital": {"eV": 2.49, "percent_on_the_guest": 63}, "lowest_empty_orbital": {"eV": 4.64, "percent_on_the_guest": 56}}, "-1": {"nearest_atoms_Å": {"N": [2.2, 2.22], "Si": [2.37, 2.38], "O": [2.51, 2.64]}, "largest_move_of_a_host_atom_Å": 1.28, "the_cell's_moment_μB": 0, "highest_filled_orbital": {"eV": 3.41, "percent_on_the_guest": 55}, "lowest_empty_orbital": {"eV": 5.9, "percent_on_the_guest": 53}}, "-3": {"nearest_atoms_Å": {"N": [2.24, 2.25], "Si": [2.37, 2.37, 2.68, 2.69]}, "largest_move_of_a_host_atom_Å": 1.19, "the_cell's_moment_μB": 0, "highest_filled_orbital": {"eV": 3.44, "percent_on_the_guest": 46}, "lowest_empty_orbital": {"eV": 6.04, "percent_on_the_guest": 50}}}}, "DD-RSH-CAM": {"moments_and_shares": "Hirshfeld's and Voronoi's, in our DFT code", "by_charge": {"+4": {"nearest_atoms_Å": {"O": [2.05, 2.08, 2.31], "N": [2.28, 2.28]}, "largest_move_of_a_host_atom_Å": 0.49, "the_cell's_moment_μB": 1, "moment_on_the_guest_μB": 0.82, "highest_filled_orbital": {"eV": -0.03, "percent_on_the_guest": 58}, "lowest_empty_orbital": {"eV": 4.6, "percent_on_the_guest": 65}}, "+3": {"nearest_atoms_Å": {"O": [2.09, 2.12], "N": [2.38, 2.38, 2.45, 2.45]}, "largest_move_of_a_host_atom_Å": 0.27, "the_cell's_moment_μB": 2, "moment_on_the_guest_μB": 1.62, "highest_filled_orbital": {"eV": 1.0, "percent_on_the_guest": 74}, "lowest_empty_orbital": {"eV": 5.64, "percent_on_the_guest": 61}}, "+2": {"nearest_atoms_Å": {"O": [2.22, 2.22], "N": [2.42, 2.42, 2.48, 2.48]}, "largest_move_of_a_host_atom_Å": 0.23, "the_cell's_moment_μB": 3, "moment_on_the_guest_μB": 2.3, "highest_filled_orbital": {"eV": 2.78, "percent_on_the_guest": 68}, "lowest_empty_orbital": {"eV": 6.85, "percent_on_the_guest": 52}}, "+1": {"nearest_atoms_Å": {"O": [2.28, 2.29], "N": [2.44, 2.44, 2.56, 2.57], "Si": [2.71, 2.72]}, "largest_move_of_a_host_atom_Å": 0.22, "the_cell's_moment_μB": 2, "moment_on_the_guest_μB": 1.51, "highest_filled_orbital": {"eV": 4.06, "percent_on_the_guest": 58}, "lowest_empty_orbital": {"eV": 7.73, "percent_on_the_guest": 39}}, "0": {"nearest_atoms_Å": {"N": [2.27, 2.28, 2.66, 2.68], "O": [2.3], "Si": [2.49, 2.5]}, "largest_move_of_a_host_atom_Å": 1.17, "the_cell's_moment_μB": 1, "moment_on_the_guest_μB": 0.76, "highest_filled_orbital": {"eV": 2.79, "percent_on_the_guest": 47}, "lowest_empty_orbital": {"eV": 6.39, "percent_on_the_guest": 55}}, "-1": {"nearest_atoms_Å": {"N": [2.19, 2.22], "Si": [2.36, 2.38], "O": [2.43]}, "largest_move_of_a_host_atom_Å": 1.31, "the_cell's_moment_μB": 0, "highest_filled_orbital": {"eV": 3.65, "percent_on_the_guest": 57}, "lowest_empty_orbital": {"eV": 7.67, "percent_on_the_guest": 53}}, "-3": {"nearest_atoms_Å": {"N": [2.24, 2.25], "Si": [2.37, 2.37, 2.68, 2.68]}, "largest_move_of_a_host_atom_Å": 1.22, "the_cell's_moment_μB": 0, "highest_filled_orbital": {"eV": 3.82, "percent_on_the_guest": 48}, "lowest_empty_orbital": {"eV": 7.9, "percent_on_the_guest": 48}}, "-5": {"nearest_atoms_Å": {"N": [2.2, 2.31], "Si": [2.38, 2.42, 2.63, 2.69]}, "largest_move_of_a_host_atom_Å": 1.22, "the_cell's_moment_μB": 0, "highest_filled_orbital": {"eV": 3.99, "percent_on_the_guest": 36}, "lowest_empty_orbital": {"eV": 7.68, "percent_on_the_guest": 36}}}}}, "structure": {"host": {"relaxed_in": "r²SCAN", "relaxed_by": "our DFT code", "cell": {"a": 8.885, "b": 5.501, "c": 4.856}, "sites": [["Si", "8b", 0.1768, 0.1507, 0], ["O", "4a", 0, 0.2111, 0.0515], ["N", "8b", 0.2182, 0.1241, 0.6551]], "starting_structure": "a measured one from the Crystallography Open Database"}, "defect_in_r²SCAN": {"supercell_vectors_Å": [[8.885, -5.501, 0.0], [-8.885, -5.501, 0.0], [0.0, -5.501, -9.712]], "the_16_nearest_atoms_from_the_guest_by_charge_Å": {"+4": [["O", 0.0, -2.02, -0.24], ["O", 0.0, 0.79, 1.95], ["O", 0.0, 0.84, -2.11], ["N", 1.82, 1.35, 0.29], ["N", -1.82, 1.35, 0.29], ["N", 2.28, -1.22, 0.4], ["N", -2.28, -1.22, 0.4], ["Si", 1.66, 1.29, 2.07], ["Si", -1.66, 1.29, 2.07], ["Si", 2.95, 0.19, -0.43], ["Si", -2.95, 0.18, -0.43], ["Si", 1.63, -2.61, -0.43], ["Si", -1.64, -2.61, -0.43], ["O", 0.0, 3.23, -0.1], ["N", 2.53, 0.01, -2.06], ["N", -2.53, 0.01, -2.06]], "+3": [["O", 0.0, -2.0, -0.58], ["O", 0.0, 1.08, 1.84], ["N", 1.81, 1.52, 0.05], ["N", -1.81, 1.52, 0.05], ["N", 2.24, -1.06, 0.11], ["N", -2.24, -1.06, 0.11], ["Si", 1.66, 1.49, 1.81], ["Si", -1.66, 1.49, 1.81], ["O", 0.0, 1.02, -2.76], ["Si", 2.9, 0.36, -0.72], ["Si", -2.9, 0.36, -0.72], ["Si", 1.63, -2.47, -0.73], ["Si", -1.63, -2.47, -0.73], ["N", 2.51, 0.19, -2.36], ["N", -2.51, 0.19, -2.36], ["O", 0.0, 3.45, -0.4]], "+2, not settled": [["O", 0.0, -2.08, -0.72], ["O", 0.0, 1.31, 1.82], ["N", -1.83, 1.55, -0.05], ["N", 1.83, 1.55, -0.05], ["N", 2.28, -1.08, -0.01], ["N", -2.28, -1.08, -0.01], ["Si", -1.65, 1.53, 1.7], ["Si", 1.65, 1.53, 1.7], ["Si", -2.87, 0.37, -0.82], ["Si", 2.87, 0.37, -0.82], ["Si", 1.62, -2.46, -0.84], ["Si", -1.62, -2.46, -0.85], ["O", 0.0, 1.1, -2.98], ["N", -2.48, 0.24, 2.41], ["N", 2.48, 0.24, 2.41], ["Si", 2.8, -1.28, 1.66]], "0": [["O", -0.01, 2.2, -0.49], ["N", 1.81, -1.35, -0.17], ["N", -1.82, -1.35, -0.16], ["Si", 1.25, -1.06, 1.88], ["Si", -1.27, -1.06, 1.86], ["N", 2.35, 1.28, -0.01], ["N", -2.37, 1.29, -0.01], ["Si", 2.87, -0.18, -0.84], ["Si", -2.88, -0.18, -0.84], ["O", 0.0, -0.88, -2.92], ["Si", 1.6, 2.63, -0.79], ["Si", -1.62, 2.64, -0.79], ["O", -0.01, -1.02, 3.04], ["O", -0.01, -3.3, -0.61], ["Si", 1.55, -2.9, -0.84], ["Si", -1.56, -2.9, -0.84]], "-1": [["N", 2.0, -0.97, -0.11], ["N", -2.06, -0.89, -0.1], ["Si", 1.12, -0.61, 2.0], ["Si", -1.27, -0.57, 1.95], ["O", -0.07, -2.46, -0.52], ["O", -0.11, 2.54, -0.47], ["O", -0.06, -0.41, -2.86], ["N", 2.35, 1.7, 0.03], ["Si", 1.55, -2.44, -0.77], ["Si", 2.9, 0.25, -0.78], ["Si", -1.69, -2.38, -0.77], ["Si", -3.03, 0.3, -0.77], ["N", -2.62, 1.8, 0.02], ["O", -0.09, -0.55, 3.22], ["Si", 1.49, 2.99, -0.72], ["N", 2.5, 0.41, -2.46]], "-2": [["O", -1.56, -0.31, 1.05], ["N", 1.5, -1.22, 0.56], ["N", 0.66, 1.82, 0.55], ["N", 0.74, 0.33, -2.04], ["Si", -1.25, -0.3, -2.14], ["Si", -2.76, 0.08, -0.12], ["Si", 0.38, 1.83, 2.22], ["Si", 1.77, -0.99, 2.22], ["N", 0.81, 0.28, 2.92], ["Si", 1.76, -2.67, -0.28], ["Si", 1.71, -0.94, -2.68], ["Si", 0.33, 1.88, -2.72], ["Si", 1.69, 2.9, -0.25], ["N", 1.32, -2.47, -1.93], ["O", -1.18, 2.09, 2.6], ["N", -3.11, 1.64, 0.6]], "-3": [["N", 2.08, -0.87, 0.04], ["N", -2.1, -0.84, 0.06], ["Si", 1.19, -0.53, 1.97], ["Si", -1.25, -0.52, 1.94], ["Si", -1.25, -2.28, -0.64], ["Si", 1.22, -2.29, -0.65], ["O", -0.03, 2.77, -0.43], ["O", -0.01, -0.11, -2.89], ["Si", 2.94, 0.38, -0.65], ["Si", -2.97, 0.39, -0.65], ["N", 2.42, 1.89, 0.13], ["N", -2.5, 1.92, 0.12], ["O", -0.03, -0.46, 3.22], ["Si", 1.55, -0.61, -3.08], ["Si", -1.59, -0.6, -3.07], ["N", 2.55, 0.6, -2.34]]}}}, "notes": {"on all the methods": ["Charges from +5 to −5 were calculated, in a supercell of 80 atoms whose images lie 10.4 Å apart. There, at one mean-value k-point, away from Γ, VASP relaxed 179 defect structures with PBEsol, and then, with r²SCAN, the best at each charge that the defect held. A relaxation stops, often at its first step in the second functional, once it is predicted to gain under 4 meV more in the first or 8 meV in the second (16 after its first step), and that gain is counted. One that runs out of steps may have up to 50 meV left. The size correction (after Kumagai and Oba) uses a static permittivity of 5.4 to 6.5 by axis. Of the structures in PBEsol, 88 began from random places, at charges of +4, +3, +2, +1, 0, −1, −2 and −3. Where PBEsol left other forms near the best there, the lowest few were relaxed in r²SCAN too. Last, nine in PBEsol began from the best structure of a nearby charge. That stage, with its finds carried to nearby charges, lowered the first supercell's own state by 0.69 eV at +1, 1.30 eV at 0 and 0.85 eV at −1. Since the first supercell's size can decide between close structures, five more of them, at charges of +3, +2 and −2, were relaxed in r²SCAN in a larger one too. So were two that came of relaxing a winner's structure at a nearby charge in the first supercell, at charges of 0 and −1. For the charge −2 such a structure lies 0.16 eV (2% of HSE06's gap) below the earlier choice there, and 0.05 eV above it in the first supercell. It takes that one's place in both cells. A structure that was replaced didn't go on to the hybrids, in which it could be the lower.", "Only its likeliest places and some random ones were calculated, so a lower one may have been missed.", "A guest that takes a host atom's site, and leaves that atom between the others, can count as this defect too, but the search often misses such forms. The values aren't compared with those of the two as separate defects, which may cost less.", "At a charge of −2 it has in effect taken one Si's site in the first supercell, so the atom without a site is the host's.", "Only the nearest neighbours are listed, so longer bonds may be left out.", "Every value leaves out spin–orbit coupling, which in r²SCAN hardly changes the host's gap. It is strong in the 5d shell of Ta, so any level or spin that involves that shell is less sure.", "The host was relaxed with its symmetry kept. On a coarser k-mesh that both codes took, VASP's gap with the supercell's PAW files differs from our DFT code's in HSE06 by +0.005 eV (+0.1%), and in DD-RSH-CAM by +0.015 eV (+0.2%).", "DD-RSH-CAM's share of exact exchange comes from the electronic permittivity in r²SCAN, and wasn't made self-consistent. Fitted to the screening in the random-phase approximation on r²SCAN's bands, its inverse range is 1.41 Å⁻¹.", "The search can still miss a lower structure. In 91 settled defects of a random sample, twelve further random starting structures at each charge that they held lowered the least energy at some Fermi level by over 0.1 eV in 11, in r²SCAN's first supercell. The median of those falls was 0.4 eV (17% of the gap), and the largest 1.9 eV. Counting unstable charges too, 27 of 424 states fell by over 0.1 eV. This record's values include no such further random structures.", "To scale any error here, 0.1 eV is 1.5% of this crystal's gap in HSE06. The tests and other runs of ours that the methods' notes cite mostly used earlier builds of the programs."], "on r²SCAN": ["Aligned by the mean electrostatic potential, HSE06's valence-band top lies 0.72 eV below r²SCAN's, and its conduction-band bottom 0.27 eV above r²SCAN's, whose gap is 5.63 eV with the supercell's settings. Unless it is said below, a deep level stays put while those edges move, so its depth changes by that edge's shift.", "With r²SCAN, VASP also relaxed the states that are stable or nearly so in a larger supercell, of 160 atoms whose images lie 13.2 Å apart, and corrected them likewise. That changed their energies by −0.02 eV at +4, +0.02 eV at +3, +0.05 eV at +2, +0.02 eV at +1, −0.04 eV at 0, 0.00 eV at −1, −0.06 eV at −2 and +0.24 eV at −3. The results include those changes, while the structures and the relaxation that follows a capture are the first cell's. Any other charge takes the change of the nearest one that was repeated, or of that one's earlier structure where the larger cell chose another. Counting from the valence-band top, and with the structures that the larger cell chose, the first cell alone gave (+4/+3) at 0.24 eV; (+3/+2) at 2.03 eV; (+2/0) at 3.55 eV; (0/−1) at 4.46 eV; (−1/−3) at 5.61 eV. A still larger cell might move (−2/−3) by up to as much again, either way.", "The level (+2/0) takes more than one electron at once, but there the charge +1 lies 0.03 eV higher, so near that a negative U isn't shown.", "At a charge of +3, with two unpaired electrons and 92% of the atoms' spin on one Ta, it has 2 O at 2.08 to 2.14 Å and 4 N at 2.36 to 2.48 Å. At a charge of +2, with three unpaired electrons and 91% of the atoms' spin on one Ta, it has 2 O at 2.20 to 2.24 Å and 4 N at 2.40 to 2.52 Å. At a charge of +4, with one unpaired electron and 89% of the atoms' spin on one Ta, it has 3 O at 2.04 to 2.27 Å and 2 N at 2.28 Å. At a charge of 0, with one unpaired electron and 86% of the atoms' spin on one Ta, it has 1 O at 2.26 Å, 4 N at 2.26 to 2.70 Å and 2 Si at 2.49 Å, and one O atom has moved 1.2 Å away from it. At a charge of −1, it has 2 N at 2.24 Å, 2 Si at 2.38 Å and 2 O at 2.52 to 2.59 Å, and one O atom has moved 1.3 Å away from it.", "From its element at 0 K, whatever else that would form, it costs 0.77 eV less.", "At a charge of 0 the defect can capture a hole from the valence-band top, which frees 3.48 eV. Of that relaxation, 0.35 eV is the correction for the cell's size, mostly for the ions' polarisation beyond it. The motion and its forces are only those within the cell. Any error in HSE06's gap passes into these energies. So this capture's relaxation may include a step from one well to another, which one pair of parabolas doesn't describe, and no phonon energy, Huang–Rhys factor, barrier or width is given. This capture is at the level (+1/0), 3.48 eV above the valence-band top and 3.13 eV below the conduction-band bottom. That isn't among the levels above, since the state at a charge of +1 misses being stable by 0.03 eV where it comes nearest. In that state, with two unpaired electrons and 89% of the atoms' spin on one Ta, it has 2 O at 2.24 to 2.31 Å, 4 N at 2.42 to 2.59 Å and 2 Si at 2.69 Å. This isn't the light of a transition within Ta's own d or f shells, which wasn't calculated. The hole is taken from its band's edge, though by this method it first traps itself in this crystal, by 0.26 eV, which would lower the zero-phonon line by as much. In our tests of an earlier version of this method in GaN, emission peaks were 0.15 to 0.9 eV too low, or 4 to 26% of its gap.", "Where Ta has a partly filled d or f shell, its levels are less sure, since r²SCAN misplaces such a shell. The spin isn't settled, since in the first supercell, with one unpaired electron the charge of +2 lies only about 0.13 eV higher than with three. That near the valence-band top, and at so high a charge, (+4/+3) may not lie in the gap at all, given the error of the correction for the cell's size.", "With the Fermi level at the valence-band top, the formation energy is −0.45 eV at a charge of +5 and 38.52 eV at −5. By these runs those charges are never stable, and in a larger cell the defect may not keep them.", "N₂ and O₂ are taken as no richer than at 1000 K and 1 bar, and all else is at 0 K. With the Fermi level less than 0.53 eV above the valence-band top its energy is below zero, so it would form until it had pushed the Fermi level back.", "The size correction reaches 5.8 eV in the first supercell, so the energy at a charge of +4, +3, +2, −3 and −4 is less sure. The level (+4/+3) lies inside r²SCAN's own valence band, and would leave the gap if it moved with that edge to HSE06's. By this method, the last hole at a charge of +4 is bound hardly more deeply, if at all, than one that traps itself in the perfect crystal, which gains 0.26 eV with its self-interaction avoided. So it may belong or pass to the host, and that charge may not be stable. Its structure at a charge of −2 and −3 isn't described here, and may differ by bonds that are broken or made. HSE06 often makes so wide a gap too narrow, by a few tenths of an eV or, in the widest, by over 2 eV, so levels may lie further from one edge or both than is given, and one just inside the true gap may be missed. The edges' error also passes into the formation energies of charged states, and of those with a shallow or localised carrier.", "The chemical potentials rest on energies at 0 K in r²SCAN, by our DFT code, of the elements, the host and any competing phases, each relaxed within its symmetry and searched for lower magnetic states in small cells. Those phases were picked from lists of known and predicted crystals by earlier calculations and learned potentials' estimates, so one may have been missed. Unmeasured cells that seem to be only the host with a little of the guest weren't counted."], "on HSE06": ["Our DFT code then relaxed the perfect cell and 15 of the defect's structures in HSE06, on the same lattice. The perfect cell's atoms hardly moved. The valence-band top and the gap of 6.60 eV are HSE06's by our DFT code for the crystal's own cell, whose atoms were relaxed likewise, but on a k-mesh and with its symmetry kept. That narrowed the gap by 0.02 eV.", "At each structure's end our DFT code searched for a lower electronic state, with the net spin free. The atoms were held in that search, so it can miss a state that is lower only once they have moved. For the states that count it found none more than 0.03 eV lower.", "At a charge of −5 the defect was also relaxed from the structure and spin that it has in DD-RSH-CAM, which gave the state that counts, whose gain on relaxing is from there.", "With r²SCAN, VASP also relaxed the states that are stable or nearly so in a larger supercell, of 160 atoms whose images lie 13.2 Å apart, and corrected them likewise. That changed their energies by −0.02 eV at +4, +0.02 eV at +3, +0.05 eV at +2, +0.02 eV at +1, −0.04 eV at 0, 0.00 eV at −1, −0.06 eV at −2 and +0.24 eV at −3. HSE06 wasn't run in that cell, and its energies at those charges are given the same changes. A still larger cell might move a level by up to as much again, either way. Any other charge takes the change of the nearest one that was repeated, or of that one's earlier structure where the larger cell chose another.", "Counting from the valence-band top, the study from r²SCAN's energies, in HSE06's gap of 6.62 eV on r²SCAN's structure, has (+4/+3) at 0.27 eV; (+3/+2) at 2.06 eV; (+2/0) at 3.51 eV; (0/−1) at 4.50 eV; (−1/−2) at 5.57 eV; (−2/−3) at 5.89 eV.", "At a charge of +3, with two unpaired electrons and 80% of the atoms' spin on one Ta, it has 2 O at 2.09 to 2.12 Å and 4 N at 2.35 to 2.47 Å. At a charge of +4, with one unpaired electron and 80% of the atoms' spin on one Ta, it has 3 O at 2.04 to 2.27 Å and 2 N at 2.27 Å. At a charge of +2, with three unpaired electrons and 75% of the atoms' spin on one Ta, it has 2 O at 2.20 to 2.23 Å and 4 N at 2.38 to 2.51 Å. At a charge of +1, with two unpaired electrons and 73% of the atoms' spin on one Ta, it has 2 O at 2.25 to 2.29 Å, 4 N at 2.40 to 2.59 Å and 2 Si at 2.69 Å. At a charge of 0, with one unpaired electron and 71% of the atoms' spin on one Ta, it has 1 O at 2.26 Å, 4 N at 2.26 to 2.69 Å and 2 Si at 2.48 Å, and one O atom has moved 1.2 Å away from it.", "At a charge of −5 it can rearrange, but the best such structure that was found misses being stable by 0.73 eV where it comes nearest: it has 2 N at 2.21 to 2.31 Å and 4 Si at 2.38 to 2.69 Å, and 2 O atoms have moved 1.0 to 1.2 Å away from it.", "The defect's own relaxation in HSE06 gained 0.02 eV at +5, 0.01 eV at +4, 0.02 eV at +3, 0.01 eV at +2, 0.02 eV at +1, 0.02 eV at 0, 0.03 eV at −1, 0.04 eV at −2, 0.03 eV at −3, 0.02 eV at −4 and 0.13 eV at −5.", "At a charge of +1 the defect can capture a hole from the valence-band top, which frees 3.50 eV. The atoms then move, by 1.5 amu^½ Å in mass-weighted distance, and give 0.84 eV to phonons, so the emission peaks at 2.67 eV. Of that relaxation, 0.32 eV is the correction for the cell's size, mostly for the ions' polarisation beyond it. The motion and its forces are only those within the cell. By the forces that set off that motion, the phonons' mean energy is 85 meV, and so the Huang–Rhys factor is 9.8. That makes the band 0.63 eV wide at half its height in the cold, and 0.65 eV at 300 K. The two states' parabolas cross 2.1 eV up, which is the classical barrier to capture without light. Any error in HSE06's gap passes into these energies. Stiff modes rule the phonons' mean energy, so the Huang–Rhys factor is a lower bound. This isn't the light of a transition within Ta's own d or f shells, which wasn't calculated. This hybrid's light, as it's calculated here, wasn't checked against measurement.", "Where Ta has a partly filled d or f shell, its levels are less sure, since its starting structures and spins come from semilocal functionals, and a hybrid too can misplace such a shell. That near the valence-band top, and at so high a charge, (+4/+3) may not lie in the gap at all, given the error of the correction for the cell's size.", "The charge +1 is stable by only 0.01 eV, which is within this method's error, so it may not be stable at all. In the study in r²SCAN, the last hole at a charge of +4 is bound hardly more deeply, if at all, than one that traps itself in the perfect crystal, which gains 0.26 eV with its self-interaction avoided. So it may belong or pass to the host, and that charge may not be stable. HSE06 often makes so wide a gap too narrow, by a few tenths of an eV or, in the widest, by over 2 eV, so levels may lie further from one edge or both than is given, and one just inside the true gap may be missed."], "on DD-RSH-CAM": ["Our DFT code then relaxed the perfect cell and 14 of the defect's structures in DD-RSH-CAM, on the same lattice. The perfect cell's atoms moved by up to 0.09 Å, which gained 0.27 eV, and the defect's structures were given the same moves beforehand. The valence-band top and the gap of 8.13 eV are DD-RSH-CAM's by our DFT code for the crystal's own cell, whose atoms were relaxed likewise, but on a k-mesh and with its symmetry kept. That narrowed the gap by 0.09 eV. DD-RSH-CAM's share of exact exchange falls from 100% at short range to 31% at long range, which is the inverse of the crystal's electronic permittivity, and is half way between at 0.3 Å.", "At each structure's end our DFT code searched for a lower electronic state, with the net spin free. The atoms were held in that search, so it can miss a state that is lower only once they have moved. For the states that count it found none more than 0.03 eV lower.", "With r²SCAN, VASP also relaxed the states that are stable or nearly so in a larger supercell, of 160 atoms whose images lie 13.2 Å apart, and corrected them likewise. That changed their energies by −0.02 eV at +4, +0.02 eV at +3, +0.05 eV at +2, +0.02 eV at +1, −0.04 eV at 0, 0.00 eV at −1, −0.06 eV at −2 and +0.24 eV at −3. DD-RSH-CAM wasn't run in that cell, and its energies at those charges are given the same changes. A still larger cell might move a level by up to as much again, either way. Any other charge takes the change of the nearest one that was repeated, or of that one's earlier structure where the larger cell chose another.", "As the Fermi level rises through the gap, the defect's charge goes from +4 to +3, then +2, then +1, then 0, then −1, then −2, then −3, then −5. (+4/+3) lies 0.69 eV above the valence-band top and 7.44 eV below the conduction-band bottom. (+3/+2) lies 2.84 eV above the valence-band top and 5.29 eV below the conduction-band bottom. (+2/+1) lies 4.66 eV above the valence-band top and 3.47 eV below the conduction-band bottom. (+1/0) lies 5.08 eV above the valence-band top and 3.05 eV below the conduction-band bottom. (0/−1) lies 5.36 eV above the valence-band top and 2.77 eV below the conduction-band bottom. (−1/−2) lies 6.57 eV above the valence-band top and 1.56 eV below the conduction-band bottom. (−2/−3) lies 7.38 eV above the valence-band top and 0.75 eV below the conduction-band bottom. (−3/−5) lies 8.09 eV above the valence-band top and 0.04 eV below the conduction-band bottom. It takes more than one electron at once (negative U), and there the charge −4 lies 0.29 eV higher.", "Counting from the valence-band top, the study from r²SCAN's energies, in HSE06's gap of 6.6 eV, has (+4/+3) at 0.27 eV; (+3/+2) at 2.06 eV; (+2/0) at 3.51 eV; (0/−1) at 4.50 eV; (−1/−2) at 5.57 eV; (−2/−3) at 5.89 eV. That puts (+4/+3) 6.35 eV, (+3/+2) 4.56 eV, (+2/0) 3.11 eV, (0/−1) 2.11 eV, (−1/−2) 1.05 eV and (−2/−3) 0.72 eV below HSE06's conduction-band bottom.", "At a charge of +3, with two unpaired electrons and 81% of the atoms' spin on one Ta, it has 2 O at 2.09 to 2.12 Å and 4 N at 2.38 to 2.45 Å. At a charge of +4, with one unpaired electron and 82% of the atoms' spin on one Ta, it has 3 O at 2.05 to 2.31 Å and 2 N at 2.28 Å. At a charge of +2, with three unpaired electrons and 77% of the atoms' spin on one Ta, it has 2 O at 2.22 Å and 4 N at 2.42 to 2.48 Å. At a charge of +1, with two unpaired electrons and 76% of the atoms' spin on one Ta, it has 2 O at 2.28 Å, 4 N at 2.44 to 2.57 Å and 2 Si at 2.71 Å. At a charge of 0, with one unpaired electron and 77% of the atoms' spin on one Ta, it has 4 N at 2.27 to 2.68 Å, 1 O at 2.30 Å and 2 Si at 2.49 Å, and one O atom has moved 1.2 Å away from it.", "The defect's own relaxation in DD-RSH-CAM gained 0.17 eV at +5, 0.11 eV at +4, 0.10 eV at +3, 0.05 eV at +2, 0.05 eV at +1, 0.05 eV at 0, 0.12 eV at −1, 0.12 eV at −2, 0.11 eV at −3, 0.10 eV at −4 and 0.83 eV at −5.", "At a charge of +1 the defect can capture a hole from the valence-band top, which frees 4.66 eV. The atoms then move, by 1.4 amu^½ Å in mass-weighted distance, and give 0.86 eV to phonons, so the emission peaks at 3.80 eV. Of that relaxation, 0.33 eV is the correction for the cell's size, mostly for the ions' polarisation beyond it. The motion and its forces are only those within the cell. By the forces that set off that motion, the phonons' mean energy is 90 meV, and so the Huang–Rhys factor is 9.5. That makes the band 0.66 eV wide at half its height in the cold, and 0.68 eV at 300 K. The two states' parabolas cross 4.2 eV up, which is the classical barrier to capture without light. Any error in DD-RSH-CAM's gap passes into these energies. Stiff modes rule the phonons' mean energy, so the Huang–Rhys factor is a lower bound. This isn't the light of a transition within Ta's own d or f shells, which wasn't calculated. This hybrid's light, as it's calculated here, wasn't checked against measurement.", "Where Ta has a partly filled d or f shell, its levels are less sure, since its starting structures and spins come from semilocal functionals, and a hybrid too can misplace such a shell. That near the conduction-band bottom, and at so high a charge, (−3/−5) may not lie in the gap at all, given the error of the correction for the cell's size. At a charge of −5 the correction for the cell's size is 6.2 eV. It takes the charge as a point, and hasn't been tested here at so high a charge, so what rests on that state is less sure than usual.", "In the study in r²SCAN, the last hole at a charge of +4 is bound hardly more deeply, if at all, than one that traps itself in the perfect crystal, which gains 0.26 eV with its self-interaction avoided. So it may belong or pass to the host, and that charge may not be stable. In the study in r²SCAN, the last electron at a charge of −5 is bound hardly more deeply, if at all, than one that traps itself in the perfect crystal, which gains perhaps 0.17 eV with its self-interaction avoided. So it may belong or pass to the host, and that charge may not be stable. In our tests on oxides of Zn, Cd or main-group metals, DD-RSH-CAM's gap was usually wider than the measured one, in nine of them by 0.7 eV on average. So this gap may be too wide, and levels may lie nearer one edge or both than is given."]}, "run_times": ["HSE06 single point, with a search for lower states, in our DFT code, 2 runs (80 to 81 atoms): 199 to 742 s each on 8 vCPUs (AMD EPYC, Intel Xeon).", "HSE06 relaxation, with a search for lower states, in our DFT code, 17 runs (80 to 81 atoms): 94 to 3,652 s each on 8 vCPUs (AMD EPYC, Intel Xeon).", "HSE06 band edges of the host in our DFT code (10 atoms): 11 s on 16 vCPUs (AMD EPYC).", "HSE06 relaxation of the host's own cell in our DFT code (10 atoms): 100 s on 8 vCPUs (Intel Xeon).", "HSE06 band edges of the host in our DFT code (10 atoms): 27 s on 8 vCPUs (Intel Xeon).", "DD-RSH-CAM single point, with a search for lower states, in our DFT code, 2 runs (80 to 81 atoms): 254 to 484 s each on 8 vCPUs (AMD EPYC).", "DD-RSH-CAM relaxation, with a search for lower states, in our DFT code, 17 runs (80 to 81 atoms): 207 to 3,608 s each on 8 vCPUs (AMD EPYC, Intel Xeon).", "DD-RSH-CAM band edges of the host in our DFT code (10 atoms): 16 s on 16 vCPUs (AMD EPYC).", "DD-RSH-CAM relaxation of the host's own cell in our DFT code (10 atoms): 52 s on 8 vCPUs (AMD EPYC).", "DD-RSH-CAM band edges of the host in our DFT code (10 atoms): 79 s on 8 vCPUs (Intel Xeon).", "HSE06 single point of a reference in our DFT code (1 atoms): 27 s on 8 vCPUs (AMD EPYC).", "r²SCAN single point, with a search for lower states, in our DFT code, 8 runs (80 to 81 atoms): 37 to 261 s each on 8 vCPUs (AMD EPYC, Intel Xeon).", "r²SCAN single point of a reference in our DFT code (1 atoms): 4 s on 8 vCPUs (AMD EPYC).", "G₀W₀ of the host in our DFT code (10 atoms): 10 s on 16 vCPUs (AMD EPYC).", "G₀W₀ of a doped supercell in our DFT code, 2 runs (81 atoms): 180 to 200 s each on 16 vCPUs (Intel Xeon)."]}